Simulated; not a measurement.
{"formula": "Na4FeO4", "space_group": "P-1", "property": "Bader charges", "method": {"name": "r²SCAN+U (U = 2.5 eV on Fe), with Bader's analysis of the density", "program": "our DFT code", "known_error": "In our tests on over 100 crystals, our DFT code's and VASP's mean charges of an element differed by 0.01 e in the median, and by about 0.3 e at most, in perchlorates, where our DFT code's match a calculation with all the electrons."}, "notes": ["A Bader charge is not an oxidation state: in a salt it's usually smaller, and in an alloy it also counts how the atoms share the space.", "Our own script averages the atoms' charges, and gives any maximum of the density on a bond between two like atoms of a non-metal or metalloid to those atoms.", "The remaining notes are on the crystal's structure and ground state.", "In our tests on oxides, the gap in r²SCAN with a U missed measured ones by 0.5 eV on average, and was about as often too wide as too narrow.", "r²SCAN+U can choose the wrong magnetic order, or give one to a crystal that really has none."], "values": {"mean_charges_e": {"Na": 0.86, "Fe": 1.74, "O": -1.3}, "mean_basin_volumes_Å3": {"Na": 8.7, "Fe": 9.6, "O": 18.6}}, "structure": {"cell": {"a": 5.728, "b": 5.734, "c": 8.14, "alpha": 72.28, "beta": 88.15, "gamma": 69.52}, "sites": [["Na", "2i", 0.2093, 0.0967, 0.3652], ["Na", "2i", 0.2295, 0.7504, 0.1655], ["Na", "2i", 0.2614, 0.2977, 0.9814], ["Na", "2i", 0.2774, 0.4519, 0.567], ["Fe", "2i", 0.2796, 0.9085, 0.748], ["O", "2i", 0.0297, 0.1888, 0.615], ["O", "2i", 0.0984, 0.7443, 0.8918], ["O", "2i", 0.4744, 0.0671, 0.7991], ["O", "2i", 0.4946, 0.3364, 0.3278]], "relaxed_in": "r²SCAN+U (U = 2.5 eV on Fe)", "starting_structure": "a measured one from the Crystallography Open Database"}, "ground_state": {"method": "r²SCAN+U", "program": "our DFT code", "energy_above_hull_meV_per_atom": 0, "magnetic_order": "antiferromagnetic"}, "run_times": {"this_property": ["Our DFT code, r²SCAN+U single point with Bader charges (36 atoms, 96 k-points, spin-polarised): 2.5 min on 16 vCPUs (AMD EPYC)."]}}